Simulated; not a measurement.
{"formula": "Y4Mg3Mn2", "space_group": "P2/m", "property": "magnetic moments under pressure", "method": {"name": "r²SCAN, from cells of slightly less and more volume with the shape and atoms relaxed, at 0 K", "program": "dft", "known_error": "In our tests of r²SCAN on three strongly magnetic metals, the net moment's fall with pressure was within 12% of the measured one in two of them, but three times too small in YFe₂, and in 29 crystals whose d ln m/d ln V was 1 or more, another meta-GGA found no magnetic order in half, and typically differed by a factor of two in the rest."}, "notes": ["The remaining notes are on the crystal's structure and ground state.", "r²SCAN can give a metal moments that are too large, or that the real one lacks, and can choose the wrong order."], "caution": "The crystal's structure or ground state is in some doubt; see the notes after the results.", "values": {"log_moment_slope_with_log_volume": 0.41, "hydrostatic_bulk_modulus_GPa": 42.9}, "structure": {"cell": {"a": 7.765, "b": 3.51, "c": 8.766, "beta": 104.45}, "sites": [["Y", "2m", 0.0534, 0, 0.7038], ["Y", "2m", 0.3872, 0, 0.1984], ["Mg", "1b", 0, 0.5, 0], ["Mg", "2n", 0.3066, 0.5, 0.5226], ["Mn", "2n", 0.3374, 0.5, 0.8979]], "relaxed_in": "r²SCAN", "starting_structure": "a calculated one from the Open Quantum Materials Database"}, "ground_state": {"method": "r²SCAN", "program": "dft", "energy_above_hull_meV_per_atom": 63, "magnetic_order": "antiferromagnetic", "kind_of_order_is_decided_in_this_method": false}, "notes_on_the_results": {"notes": ["With 2% less and more volume (steps of 0.02 in ln V), and the shape and atoms relaxed, in the same magnetic order, the pressure changes by +0.89 and −0.82 GPa, which is a bulk modulus of 42.9 GPa. Each 1% of volume changes a by 0.27%, b by 0.38% and c by 0.34%, and the angles too.", "The integral of the spin density's size, which is 1.17 μB per atom, changes by −0.89% when squeezed and by +0.75% when stretched, so d ln m/d ln V is 0.41.", "The remaining notes are on the crystal's structure and ground state.", "The magnetic order is undecided, since the lowest states are too close to rank with confidence."]}, "run_times": {"this_property": ["r²SCAN relaxation in a fixed cell, 9 runs (18 atoms, 192 k-points, spin-polarised): from 92 s (2 steps) to 5.0 min (3 steps) on 16 vCPUs (Intel Xeon), summing to 22 min."]}}